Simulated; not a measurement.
{"property": "formation energy and charge levels of a defect in a 2D semiconductor or insulator", "host": "monolayer WSe₂ (2H) under 2% biaxial tension", "formula": "WSe2", "defect": "the atoms of NH on a site of Se", "symbol": "NH_Se", "series": ["Groups on a site of Se, in monolayer WSe₂ under 2% biaxial tension, with what is put in changing", "NH_Se in monolayer WSe₂, with the biaxial strain changing"], "method": "Plane-wave PAW DFT in our DFT code, on a free-standing monolayer that repeats only in its plane, with no symmetry and no vibrations. r²SCAN+rVV10 made 75 rough relaxations in a cell of 48 sites at one k-point, from different sites, remade bonds, random moves and net spins, and from the lowest neutral shapes among 120 relaxations in a learned potential. The search had no starts from the learned potential PET-MAD. In 3,051 other cases its starts gave a neutral form over 0.1 eV (4% of a typical gap) below the other first starts' in 1.0%, and such a form of another defect in 2.4%. That test covered only neutral states. r²SCAN+rVV10 relaxed the lowest few at each charge in the main cell of 108 sites at Γ, and HSE06, which has no dispersion here, relaxed the lowest few of those, and each charge's shape at the next. r²SCAN+rVV10 also tried HSE06's lowest. rev-vdW-DF2 relaxed only r²SCAN+rVV10's lowest, or failing that HSE06's. Each of these three functionals has its own lattice, which is strained and held. Forces were brought under 0.025 eV/Å. The charges from −2 to +2 were tried. The screened hybrid is a single point on HSE06's structure. It is r²SCAN with a share of exact exchange that follows the sheet's calculated screening, from 6% at short range to 100% at long range. Spin–orbit coupling is only in the values that name it, which are single points with any moment along the normal. Each listed charge's lowest state in the main cell was tested by our DFT code's search for lower electronic states. A charged cell is corrected to a lone defect by our own form of the dielectric-slab correction (after Komsa and others, Phys. Rev. X 4, 031044), with r²SCAN+rVV10's static polarisabilities and the far atoms' potentials.", "lab_check_and_known_error": "This kind missed its lab check for levels, sites and ionisation energies, and passed it for the type of doping. The levels were measured by tunnelling in Mo and W dichalcogenides on substrates, while these sheets are free, and are themselves uncertain by 0.1 to 0.35 eV. With spin–orbit shifts added, HSE06's one-electron levels missed 21 measured depths by 0.30 eV on average (14% of the gap, against a mark of 10%), mostly by being shallower, and ordered 87% of clearly different pairs rightly. Its charge transition levels missed 12 by 0.29 eV (15%), the screened hybrid's by 0.27 (14%), and both ordered only 55% rightly. HSE06 had the measured type of doping in 24 of 26 cases, and the site, shape or spin in 10 of 14, some of them measured on thicker crystals, and two hosts' ionisation energies missed by 3% on average. Before doubtful measurements were set aside those were 25 of 29, 10 of 15 and, for three hosts, 6%. No formation energy was checked against a measurement. In r²SCAN+rVV10, and mostly in Mo and W dichalcogenides, a cell about twice as large moved formation energies and levels by 0.02 eV on average (under 1% of the mean energy or gap), though a shallow carrier's can move by 0.2. In that functional VASP repeated 49 formation energies to 0.02 eV on average (0.7% of their mean size), and 99 levels to under 0.01 eV (0.3% of the gap). In 59 cases from across this kind, a search with three times the starts found an HSE06 state that was over 0.1 eV lower (4% of a typical gap) at 10 of 195 charges, by up to 0.85 eV, though at none in a Mo or W dichalcogenide.", "definitions": "A defect counts as named while its guests stay near their sites and no other atom leaves its own by most of a bond. Other defects of the same atoms, such as swaps, weren't searched in full. Charge transition levels are thermodynamic, between the lowest shapes and spins found at each charge, and include the weakly screened energy of charging a sheet in vacuum. Of the band gaps, only the screened hybrid's and G₀W₀'s have that energy too, so a level just beyond another method's edge (a negative depth) can be inside a free sheet's gap. The screened hybrid's depths can be a few tenths of an eV too large, as its gap is mostly wider than G₀W₀'s and lacks spin–orbit coupling. A substrate or a dielectric would narrow the gap, and make donors and acceptors shallower. A carrier spreads over the cell if its mean weight on the outer half of the atoms is over 60% of that on all. A charge that is only such a carrier isn't counted, and a method that doesn't hold a charge has no value for its levels. A defect that is positive at mid-gap acts as a donor, and one that is negative as an acceptor, while a neutral one may still be a deep trap. There two charges are given where a level lies within 0.1 eV, and a neutral defect's spread carrier counts as given up. The screening length is 2π times the in-plane polarisability. One-electron levels are Kohn–Sham eigenvalues above that method's valence band, aligned by the far atoms with no charge correction. They're among the ten bands on either side of the last filled one, less those that spread over the cell. Without spin or spin–orbit coupling each holds two electrons. HSE06's solid reservoirs have r²SCAN+rVV10's cells, which are scaled to its own minimum unless they hold layers, chains or molecules. In a limit that is rich in one of the host's elements, the monolayer sets the other's, and no further compound is considered. A method in which the monolayer is unstable against its elements has no such limits. Heights count from the bent sheet, and nearest atoms are in Å from the defect's middle, with z along the normal. Moments are Hirshfeld's. A small v is a vacancy.", "notes": ["In r²SCAN+rVV10 the level to the charge +2 lies well inside the valence band, and isn't listed.", "In r²SCAN+rVV10 the level to the charge +1 lies well inside the valence band, and isn't listed.", "At the charge -1, r²SCAN+rVV10 didn't hold a further electron at the defect.", "At the charge -2, r²SCAN+rVV10 didn't hold a further electron at the defect."], "host_values": {"lattice_constants_Å": {"HSE06": [3.353], "r²SCAN+rVV10": [3.365], "rev-vdW-DF2": [3.37]}, "bonds_in_HSE06_Å": {"W–Se": [2.54]}, "band_gap_eV": {"HSE06": 1.79, "screened hybrid": 2.29, "r²SCAN+rVV10": 1.46, "rev-vdW-DF2": 1.37, "r²SCAN+rVV10 with spin–orbit coupling": 1.17}, "valence_band_from_the_vacuum_eV": {"HSE06": -5.56, "screened hybrid": -5.84, "r²SCAN+rVV10": -5.44, "rev-vdW-DF2": -5.41, "r²SCAN+rVV10 with spin–orbit coupling": -5.17}, "static_screening_length_in_r²SCAN+rVV10_Å": 45.5, "formation_energy_eV_per_formula_unit": {"HSE06": -1.91, "r²SCAN+rVV10": -1.59, "rev-vdW-DF2": -1.45}}, "formation_energy_when_neutral_eV": {"from N₂ gas, H₂ gas and solid Se (P3_121)": {"HSE06": 0.21, "r²SCAN+rVV10": -0.07, "rev-vdW-DF2": -0.09}, "on the two limits": "They are lower bounds, since a guest's own compounds with the host's elements may form first, which can raise them by several eV.", "W-rich, with N from N₂ gas and H from H₂ gas": {"HSE06": -0.75, "r²SCAN+rVV10": -0.86, "rev-vdW-DF2": -0.81}, "Se-rich, with N from N₂ gas and H from H₂ gas": {"HSE06": 0.21, "r²SCAN+rVV10": -0.07, "rev-vdW-DF2": -0.09}}, "charge_with_the_Fermi_level_at_mid_gap": {"HSE06": "0", "screened hybrid": "0", "r²SCAN+rVV10": "0", "rev-vdW-DF2": "0"}, "charges_stable_within_the_gap": {"HSE06": [0], "screened hybrid": [0]}, "charge_transition_levels": [], "agreement_of_the_methods": "HSE06, r²SCAN+rVV10 and rev-vdW-DF2 disagree on the sign of the formation energy from the elements, and span 0.30 eV, or 143% of the largest. HSE06, screened hybrid, r²SCAN+rVV10 and rev-vdW-DF2 agree on its charge at mid-gap.", "states": [{"charge": 0, "method": "HSE06", "net_spin_μB": 0, "structure": "One N lies 0.64 Å inwards from a site of Se, with 1 H at 1.01 Å and 3 W at 2.11 Å. One H lies 0.37 Å outwards from a site of Se, with 1 N at 1.01 Å.", "Bader_charges_e": ["N -1.38", "H +0.40"], "one_electron_levels_in_the_gap_eV": {"HSE06": [], "r²SCAN+rVV10 with spin–orbit coupling": []}, "nearest_atoms": ["N 0.00 0.00 0.93", "H 0.00 0.00 1.94", "W -1.59 0.92 -0.11", "W 0.00 -1.84 -0.11", "W 1.59 0.92 -0.11", "Se 0.00 0.00 -1.86", "Se -1.64 2.83 1.58", "Se 1.63 -2.83 1.58", "Se 3.27 0.00 1.58", "Se 1.64 2.83 1.58", "Se -3.27 0.00 1.58", "Se -1.63 -2.83 1.58"]}], "lowest_neutral_shapes_of_the_search": [{"method": "r²SCAN+rVV10, roughly, in the small cell", "above_the_lowest_eV": 0.0, "net_spin_μB": 0, "structure": "One N lies 0.63 Å inwards from a site of Se, with 1 H at 1.02 Å and 3 W at 2.12 Å. One H lies 0.39 Å outwards from a site of Se, with 1 N at 1.02 Å."}, {"method": "r²SCAN+rVV10, roughly, in the small cell", "above_the_lowest_eV": 1.74, "net_spin_μB": 0, "structure": "One N lies 0.69 Å inwards from a site of Se, with 3 W at 2.02 (×2) and 2.04 Å. One H lies 0.14 Å from the sheet's middle plane, in a hollow, with 3 W at 1.90 (×2) and 1.92 Å."}], "run_times": ["r²SCAN+rVV10 single point in our DFT code (48 atoms): 22 s on 4 vCPUs (AMD EPYC).", "r²SCAN+rVV10 rough relaxations of the search, up to eight in turn, in our DFT code, 17 runs (49 atoms): 97 to 1,581 s each on 4 vCPUs (AMD EPYC 9755).", "relaxations with a learned potential, and not DFT (49 atoms): 3 s on one shared H100.", "r²SCAN+rVV10 single point in our DFT code, 3 runs (108 to 109 atoms): 76 to 147 s each on 16 vCPUs (AMD EPYC, Intel Xeon, Intel Xeon Platinum 8488C).", "r²SCAN+rVV10 relaxation in our DFT code, 10 runs (109 atoms): 133 to 576 s each on 16 vCPUs (AMD EPYC 9755, Intel Xeon 6975P-C, Intel Xeon Platinum 8488C).", "HSE06 single point in our DFT code (108 atoms): 506 s on 16 vCPUs (AMD EPYC 9755).", "HSE06 relaxation in our DFT code (109 atoms): 22 s on one H100.", "HSE06 search for a lower electronic state in our DFT code (109 atoms): 72 s on one H100.", "r²SCAN+rVV10 search for a lower electronic state in our DFT code (109 atoms): 1,036 s on 16 vCPUs (AMD EPYC 9755).", "screened hybrid single point in our DFT code (108 atoms): 36 s on one H100.", "screened hybrid single point with a search for a lower electronic state in our DFT code (109 atoms): 61 s on one H100.", "rev-vdW-DF2 single point in our DFT code (108 atoms): 247 s on 16 vCPUs (Intel Xeon).", "rev-vdW-DF2 relaxation with a search for a lower electronic state in our DFT code (109 atoms): 174 s on 16 vCPUs (AMD EPYC 9755).", "r²SCAN+rVV10 spin–orbit single point in our DFT code (108 atoms): 15 s on one H100.", "r²SCAN+rVV10 spin–orbit single point with a search for a lower electronic state in our DFT code (109 atoms): 26 s on one H100."]}